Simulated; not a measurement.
{"pair": "N–V", "atomic_numbers": [7, 23], "series": ["Short-range repulsion between N and another atom", "Short-range repulsion between V and another atom"], "about": "The energy of two neutral atoms as they're pushed together, over that of the separate atoms in the same method. It sets how an ion scatters and slows in plasma etching, sputtering and implantation. Each value is that of the lowest electronic state found with the nuclei at rest. A real collision can be too fast to stay in that state, and can eject electrons, and in a solid the neighbours change the last few eV.", "method": "All-electron calculations in PySCF, spin-unrestricted, with scalar relativity (spin-free X2C), Gaussian nuclei, density fitting and no spin–orbit coupling. The basis is Dyall's uncontracted all-electron triple-zeta one, to which we added even-tempered diffuse functions, and d and f functions in its gaps. It has no counterpoise correction. Of the functionals, r²SCAN is the main one, and only ωB97M-V has a term for dispersion.", "search": "At each distance r²SCAN searched the spins and the numbers of filled σ, π, δ and φ orbitals, in the like double-zeta basis, with real orbitals and the symmetry C2v. It moved one electron at a time, tried the neighbouring distances' configurations and orbitals, and tried opposite spins on the two atoms. The other methods ranked up to twelve of its configurations within 2 eV of its lowest, in that basis. Its own lowest few and each of theirs were then run in the triple-zeta basis, where each method gives its lowest. They all start from r²SCAN's orbitals, so they can miss a state that it puts higher or lacks, as where Hartree–Fock would part the two spins further, or slide into another of the same symmetry. No solution's stability was tested, so one may be a saddle point, and too high. For each free atom, up to eight within 2 eV were run in every method. A d-block atom was also run from every high-spin filling of its s and d orbitals, and of their hybrids. Under about 100 eV, Hartree–Fock then made a like search of its own for the pair, and gives the lower of its two results. MP2 and CCSD(T) weren't run on that search's states.", "correlated_methods": "CCSD(T) is unrestricted MP2 in the triple-zeta basis, plus the difference between CCSD(T) and MP2 in the double-zeta one, without its highest empty orbitals. For the pair it's the lowest over the configurations that are lowest in r²SCAN, ωB97M-V or MP2. A run with an amplitude over 0.6 has broken down, and isn't counted, for the pair or for an atom. CCSD(T) also needs the same Hartree–Fock determinant in both bases. So under 100 eV it isn't given where a jump in the difference between their MP2 correlation energies suggests otherwise, as at about 0.2% of points. MP2 and CCSD(T) correlate all 30 electrons.", "formulas": "ZBL, Kr–C and Molière aren't calculations of this pair. They're the general screened Coulomb formulas that simulators of sputtering and implantation use, with the last two on Firsov's screening length, as in SDTrimSP's manual (Mutzke et al., report IPP 2019-02).", "numerical_checks": "A sample of 89 pairs was searched again, about twice as widely. Atoms with open d shells are the hardest to search, and there is one such atom in 39 of those pairs, and two in 14. Of the sample's 1845 distances, the second search was over 0.05 eV lower at 5 (at worst by 0.08 eV, for Mg–La at 2.2 Å, or 4% of its energy of 2.11 eV), and the first at 4 (at worst by 0.12 eV, for Br–Zr at 2 Å, or 7.1% of its energy of -1.67 eV). At 24 test geometries of 12 pairs, a much finer grid, exact integrals on the same density, and dropping fewer nearly dependent functions each moved r²SCAN's repulsion by at most 0.004 eV, and at most 0.7%.", "lab_check": "This sort of pair hasn't been checked against measurements, which we have only for pairs of noble gases. Pairs of noble gases missed our check against 26 curves of 14 pairs, which were fitted to the scattering of fast beams between 1954 and 1974, and mostly come from one review (Leonas, Sov. Phys. Usp. 15, 266 (1973)). At the middles of those curves, from 0.4 to 78 eV, r²SCAN's closest approach is off by a mean 5.4% (the mark was 5%, the signed mean is +3.7% and the worst 13%), CCSD(T)'s by 5.4% and the ZBL formula's by 9.7%. In its changes between pairs, of a mean 0.61 Å, r²SCAN is off by 21% (the mark was a third), with the right sign in 219 of the 222 over 0.1 Å.", "doubts": ["CCSD(T) puts the free V atom's configuration that is lowest in r²SCAN 0.3 eV over another. So the two methods' curves end in unlike atoms, and r²SCAN's last few eV are less sure, as are the formulas' errors against them."], "free_atoms_in_r²SCAN": {"N": {"spin": 3, "highest_filled_level_eV": -8.89}, "V": {"spin": 5, "highest_filled_level_eV": -2.8, "spin_in_other_methods": {"ωB97M-V": 3, "Hartree–Fock": 3, "CCSD(T)": 3}}}, "energies_eV": [{"distance_Å": 0.1, "r²SCAN": 11619.9, "LDA": 11609.6, "PBE0": 11619.0, "ωB97M-V": 11621.3, "Hartree–Fock": 11630.8, "MP2": 11618.8, "CCSD(T)": 11621.6, "ZBL": 11377.8, "Kr–C": 11706.3, "Molière": 11177.8}, {"distance_Å": 0.125, "r²SCAN": 8128.2, "LDA": 8117.3, "PBE0": 8127.4, "ωB97M-V": 8129.5, "Hartree–Fock": 8139.5, "MP2": 8128.1, "CCSD(T)": 8130.6, "ZBL": 7909.1, "Kr–C": 8152.1, "Molière": 7799.1}, {"distance_Å": 0.15, "r²SCAN": 5956.5, "LDA": 5945.7, "PBE0": 5955.8, "ωB97M-V": 5957.9, "Hartree–Fock": 5967.7, "MP2": 5957.1, "CCSD(T)": 5959.3, "ZBL": 5770.8, "Kr–C": 5967.6, "Molière": 5717.5}, {"distance_Å": 0.2, "r²SCAN": 3453.7, "LDA": 3444.2, "PBE0": 3452.8, "ωB97M-V": 3454.4, "Hartree–Fock": 3462.5, "MP2": 3453.4, "CCSD(T)": 3455.2, "ZBL": 3373.6, "Kr–C": 3528.3, "Molière": 3394.9}, {"distance_Å": 0.25, "r²SCAN": 2144.9, "LDA": 2136.6, "PBE0": 2144.2, "ωB97M-V": 2145.3, "Hartree–Fock": 2152.3, "MP2": 2143.9, "CCSD(T)": 2145.6, "ZBL": 2138.8, "Kr–C": 2272.1, "Molière": 2207.5}, {"distance_Å": 0.3, "r²SCAN": 1413.3, "LDA": 1405.6, "PBE0": 1412.7, "ωB97M-V": 1413.6, "Hartree–Fock": 1420.4, "MP2": 1412.0, "CCSD(T)": 1413.9, "ZBL": 1431.2, "Kr–C": 1546.6, "Molière": 1527.8}, {"distance_Å": 0.35, "r²SCAN": 981.4, "LDA": 974.3, "PBE0": 980.9, "ωB97M-V": 981.8, "Hartree–Fock": 988.4, "MP2": 980.0, "CCSD(T)": 982.0, "ZBL": 996.3, "Kr–C": 1094.5, "Molière": 1106.2}, {"distance_Å": 0.4, "r²SCAN": 710.0, "LDA": 703.5, "PBE0": 709.5, "ωB97M-V": 710.3, "Hartree–Fock": 716.0, "MP2": 708.6, "CCSD(T)": 710.6, "ZBL": 715.3, "Kr–C": 797.4, "Molière": 828.4}, {"distance_Å": 0.45, "r²SCAN": 524.5, "LDA": 518.7, "PBE0": 524.1, "ωB97M-V": 524.8, "Hartree–Fock": 529.8, "MP2": 523.4, "CCSD(T)": 525.4, "ZBL": 526.6, "Kr–C": 594.2, "Molière": 636.2}, {"distance_Å": 0.5, "r²SCAN": 386.9, "LDA": 382.1, "PBE0": 386.5, "ωB97M-V": 387.4, "Hartree–Fock": 392.2, "MP2": 386.4, "CCSD(T)": 387.9, "ZBL": 395.7, "Kr–C": 451.1, "Molière": 498.3}, {"distance_Å": 0.6, "r²SCAN": 207.9, "LDA": 203.9, "PBE0": 207.5, "ωB97M-V": 208.1, "Hartree–Fock": 212.5, "MP2": 207.7, "CCSD(T)": 208.7, "ZBL": 234.8, "Kr–C": 271.8, "Molière": 318.8}, {"distance_Å": 0.7, "r²SCAN": 110.3, "LDA": 107.4, "PBE0": 110.0, "ωB97M-V": 110.7, "Hartree–Fock": 114.2, "MP2": 110.1, "CCSD(T)": 111.2, "ZBL": 146.6, "Kr–C": 171.6, "Molière": 211.9}, {"distance_Å": 0.8, "r²SCAN": 59.1, "LDA": 55.85, "PBE0": 58.62, "ωB97M-V": 58.76, "Hartree–Fock": 63.14, "MP2": 58.1, "CCSD(T)": 59.42, "ZBL": 95.05, "Kr–C": 112.4, "Molière": 144.6}, {"distance_Å": 0.9, "r²SCAN": 30.72, "LDA": 28.1, "PBE0": 30.31, "ωB97M-V": 30.38, "Hartree–Fock": 34.88, "MP2": 30.1, "CCSD(T)": 31.06, "ZBL": 63.49, "Kr–C": 75.77, "Molière": 100.4}, {"distance_Å": 1.0, "r²SCAN": 15.01, "LDA": 12.59, "PBE0": 14.69, "ωB97M-V": 14.72, "Hartree–Fock": 19.4, "MP2": 14.42, "CCSD(T)": 15.37, "ZBL": 43.41, "Kr–C": 52.3, "Molière": 70.75}, {"distance_Å": 1.1, "r²SCAN": 5.904, "LDA": 3.636, "PBE0": 5.72, "ωB97M-V": 5.728, "Hartree–Fock": 10.68, "MP2": 5.323, "CCSD(T)": 6.298, "ZBL": 30.26, "Kr–C": 36.79, "Molière": 50.36}, {"distance_Å": 1.2, "r²SCAN": 0.503, "LDA": -1.662, "PBE0": 0.469, "ωB97M-V": 0.477, "Hartree–Fock": 5.743, "MP2": -0.15, "CCSD(T)": 0.905, "ZBL": 21.44, "Kr–C": 26.28, "Molière": 36.16}, {"distance_Å": 1.3, "r²SCAN": -2.605, "LDA": -4.692, "PBE0": -2.492, "ωB97M-V": -2.469, "Hartree–Fock": 3.094, "MP2": -3.409, "CCSD(T)": -2.229, "ZBL": 15.41, "Kr–C": 19.0, "Molière": 26.14}, {"distance_Å": 1.4, "r²SCAN": -4.198, "LDA": -6.222, "PBE0": -3.95, "ωB97M-V": -3.899, "Hartree–Fock": 1.82, "MP2": -5.068, "CCSD(T)": -3.859, "ZBL": 11.23, "Kr–C": 13.89, "Molière": 19.02}], "closest_approach": {"about": "The turning point of a head-on collision with that energy in the centre-of-mass frame, by interpolating each method's energies.", "values": [{"energy_eV": 1, "distance_Å": {"r²SCAN": 1.188, "LDA": 1.143, "PBE0": 1.187, "ωB97M-V": 1.187, "MP2": 1.174, "CCSD(T)": 1.198, "ZBL": 2.303, "Kr–C": 2.323, "Molière": 2.388}, "formulas'_errors_in_%_of_r²SCAN's_distance": {"ZBL": 93.8, "Kr–C": 95.5, "Molière": 101.0}, "of_the_methods_but_Hartree–Fock": {"spread_in_%_of_r²SCAN's_distance": 4.6, "against_ZBL": "all stop the atoms closer together"}}, {"energy_eV": 3, "distance_Å": {"r²SCAN": 1.147, "LDA": 1.11, "PBE0": 1.145, "ωB97M-V": 1.145, "Hartree–Fock": 1.305, "MP2": 1.136, "CCSD(T)": 1.155, "ZBL": 1.86, "Kr–C": 1.923, "Molière": 2.009}, "formulas'_errors_in_%_of_r²SCAN's_distance": {"ZBL": 62.2, "Kr–C": 67.7, "Molière": 75.1}, "of_the_methods_but_Hartree–Fock": {"spread_in_%_of_r²SCAN's_distance": 3.9, "against_ZBL": "all stop the atoms closer together"}}, {"energy_eV": 10, "distance_Å": {"r²SCAN": 1.048, "LDA": 1.024, "PBE0": 1.046, "ωB97M-V": 1.046, "Hartree–Fock": 1.111, "MP2": 1.042, "CCSD(T)": 1.053, "ZBL": 1.437, "Kr–C": 1.508, "Molière": 1.607}, "formulas'_errors_in_%_of_r²SCAN's_distance": {"ZBL": 37.1, "Kr–C": 43.8, "Molière": 53.3}, "of_the_methods_but_Hartree–Fock": {"spread_in_%_of_r²SCAN's_distance": 2.7, "against_ZBL": "all stop the atoms closer together"}}, {"energy_eV": 30, "distance_Å": {"r²SCAN": 0.904, "LDA": 0.891, "PBE0": 0.902, "ωB97M-V": 0.902, "Hartree–Fock": 0.926, "MP2": 0.9, "CCSD(T)": 0.905, "ZBL": 1.102, "Kr–C": 1.16, "Molière": 1.257}, "formulas'_errors_in_%_of_r²SCAN's_distance": {"ZBL": 22.0, "Kr–C": 28.4, "Molière": 39.2}, "of_the_methods_but_Hartree–Fock": {"spread_in_%_of_r²SCAN's_distance": 1.6, "against_ZBL": "all stop the atoms closer together"}}, {"energy_eV": 100, "distance_Å": {"r²SCAN": 0.716, "LDA": 0.711, "PBE0": 0.715, "ωB97M-V": 0.716, "Hartree–Fock": 0.722, "MP2": 0.715, "CCSD(T)": 0.717, "ZBL": 0.788, "Kr–C": 0.829, "Molière": 0.901}, "formulas'_errors_in_%_of_r²SCAN's_distance": {"ZBL": 10.1, "Kr–C": 15.8, "Molière": 25.9}, "of_the_methods_but_Hartree–Fock": {"spread_in_%_of_r²SCAN's_distance": 0.8, "against_ZBL": "all stop the atoms closer together"}}, {"energy_eV": 300, "distance_Å": {"r²SCAN": 0.541, "LDA": 0.539, "PBE0": 0.541, "ωB97M-V": 0.541, "Hartree–Fock": 0.544, "MP2": 0.541, "CCSD(T)": 0.542, "ZBL": 0.552, "Kr–C": 0.58, "Molière": 0.614}, "formulas'_errors_in_%_of_r²SCAN's_distance": {"ZBL": 2.0, "Kr–C": 7.2, "Molière": 13.6}, "of_the_methods_but_Hartree–Fock": {"spread_in_%_of_r²SCAN's_distance": 0.5, "against_ZBL": "all stop the atoms closer together"}}, {"energy_eV": 1000, "distance_Å": {"r²SCAN": 0.3473, "LDA": 0.3462, "PBE0": 0.3472, "ωB97M-V": 0.3473, "Hartree–Fock": 0.3483, "MP2": 0.3471, "CCSD(T)": 0.3473, "ZBL": 0.3495, "Kr–C": 0.3638, "Molière": 0.3669}, "formulas'_errors_in_%_of_r²SCAN's_distance": {"ZBL": 0.6, "Kr–C": 4.8, "Molière": 5.6}, "of_the_methods_but_Hartree–Fock": {"spread_in_%_of_r²SCAN's_distance": 0.3, "against_ZBL": "all stop the atoms closer together"}}, {"energy_eV": 3000, "distance_Å": {"r²SCAN": 0.2142, "LDA": 0.2138, "PBE0": 0.2141, "ωB97M-V": 0.2142, "Hartree–Fock": 0.2144, "MP2": 0.2141, "CCSD(T)": 0.2142, "ZBL": 0.2122, "Kr–C": 0.2175, "Molière": 0.2135}, "formulas'_errors_in_%_of_r²SCAN's_distance": {"ZBL": -0.9, "Kr–C": 1.6, "Molière": -0.3}, "of_the_methods_but_Hartree–Fock": {"spread_in_%_of_r²SCAN's_distance": 0.2, "against_ZBL": "all stop the atoms farther apart"}}]}, "momentum_transfer_cross_section": {"about": "The classical scattering integral of 1 − cos θ over the impact area, at that energy in the centre-of-mass frame, by our own quadrature. A calculated curve counts only where it's positive, so the pair's attraction is left out. The nuclear stopping is the energy that the moving atom loses to one at rest, integrated over the impact area, and so is that area times half its loss in a head-on collision. It's for the elements' mean masses, and leaves out electronic stopping.", "values": [{"energy_eV": 100, "area_Å²": {"r²SCAN": 1.9, "LDA": 1.86, "PBE0": 1.89, "ωB97M-V": 1.9, "MP2": 1.89, "CCSD(T)": 1.9, "ZBL": 2.43, "Kr–C": 2.69, "Molière": 3.2}, "formulas'_errors_in_%_of_r²SCAN's_area": {"ZBL": 28.0, "Kr–C": 42.0, "Molière": 68.5}, "nuclear_stopping": {"N on V": {"energy_in_the_laboratory_eV": 127, "eV_Å²": {"r²SCAN": 81.9, "ZBL": 105.0}}, "V on N": {"energy_in_the_laboratory_eV": 464, "eV_Å²": {"r²SCAN": 298.0, "ZBL": 381.0}}}}, {"energy_eV": 300, "area_Å²": {"r²SCAN": 1.14, "LDA": 1.13, "PBE0": 1.14, "ωB97M-V": 1.14, "MP2": 1.14, "CCSD(T)": 1.14, "ZBL": 1.24, "Kr–C": 1.38, "Molière": 1.6}, "formulas'_errors_in_%_of_r²SCAN's_area": {"ZBL": 9.2, "Kr–C": 20.9, "Molière": 40.2}, "nuclear_stopping": {"N on V": {"energy_in_the_laboratory_eV": 382, "eV_Å²": {"r²SCAN": 147.0, "ZBL": 161.0}}, "V on N": {"energy_in_the_laboratory_eV": 1391, "eV_Å²": {"r²SCAN": 536.0, "ZBL": 586.0}}}}, {"energy_eV": 1000, "area_Å²": {"r²SCAN": 0.531, "LDA": 0.527, "PBE0": 0.531, "ωB97M-V": 0.531, "MP2": 0.53, "CCSD(T)": 0.531, "ZBL": 0.532, "Kr–C": 0.582, "Molière": 0.622}, "formulas'_errors_in_%_of_r²SCAN's_area": {"ZBL": 0.1, "Kr–C": 9.7, "Molière": 17.1}, "nuclear_stopping": {"N on V": {"energy_in_the_laboratory_eV": 1275, "eV_Å²": {"r²SCAN": 229.0, "ZBL": 229.0}}, "V on N": {"energy_in_the_laboratory_eV": 4637, "eV_Å²": {"r²SCAN": 833.0, "ZBL": 834.0}}}}, {"energy_eV": 3000, "area_Å²": {"r²SCAN": 0.215, "LDA": 0.214, "PBE0": 0.215, "ωB97M-V": 0.215, "MP2": 0.215, "CCSD(T)": 0.215, "ZBL": 0.214, "Kr–C": 0.228, "Molière": 0.226}, "formulas'_errors_in_%_of_r²SCAN's_area": {"ZBL": -0.6, "Kr–C": 6.3, "Molière": 5.4}, "nuclear_stopping": {"N on V": {"energy_in_the_laboratory_eV": 3825, "eV_Å²": {"r²SCAN": 278.0, "ZBL": 276.0}}, "V on N": {"energy_in_the_laboratory_eV": 13911, "eV_Å²": {"r²SCAN": 1010.0, "ZBL": 1000.0}}}}]}, "electronic_states": {"about": "In r²SCAN. The screening is the energy as a share of the bare nuclei's repulsion. The spin is the excess of electrons with one spin over those with the other, or 2S. Where S² is well over S(S + 1), the determinant mixes several spin states, and its spin needn't be the true ground state's. Other methods' spins are given where their lowest configuration's differs. A dipole is positive if the second atom's end is. The next configuration's energy is over the lowest's, and is given only where one that was run lies within 1 eV. It has to differ in its numbers of σ, π, δ or φ electrons, or of doubly filled orbitals.", "values": [{"distance_Å": 0.1, "screening": 0.501, "electrons": "14 σ, 12 π, 4 δ", "spin": 0, "S²": 0.0, "highest_filled_level_eV": -4.64, "dipole_D": 4.26, "starts_tried": 5}, {"distance_Å": 0.125, "screening": 0.438, "electrons": "14 σ, 12 π, 4 δ", "spin": 0, "S²": 0.0, "highest_filled_level_eV": -4.79, "dipole_D": 4.17, "starts_tried": 5}, {"distance_Å": 0.15, "screening": 0.385, "electrons": "14 σ, 12 π, 4 δ", "spin": 0, "S²": 0.0, "highest_filled_level_eV": -4.93, "dipole_D": 3.99, "starts_tried": 5}, {"distance_Å": 0.2, "screening": 0.298, "electrons": "14 σ, 12 π, 4 δ", "spin": 0, "S²": 0.0, "highest_filled_level_eV": -5.1, "dipole_D": 3.52, "starts_tried": 5}, {"distance_Å": 0.25, "screening": 0.231, "electrons": "14 σ, 12 π, 4 δ", "spin": 0, "S²": 0.0, "highest_filled_level_eV": -5.2, "dipole_D": 2.86, "starts_tried": 5}, {"distance_Å": 0.3, "screening": 0.183, "electrons": "14 σ, 12 π, 4 δ", "spin": 0, "S²": 0.0, "highest_filled_level_eV": -3.99, "dipole_D": 1.87, "starts_tried": 12}, {"distance_Å": 0.35, "screening": 0.148, "electrons": "14 σ, 12 π, 4 δ", "spin": 0, "S²": 0.0, "highest_filled_level_eV": -2.44, "dipole_D": 0.66, "starts_tried": 13}, {"distance_Å": 0.4, "screening": 0.122, "electrons": "14 σ, 12 π, 4 δ", "spin": 0, "S²": 0.0, "highest_filled_level_eV": -1.37, "dipole_D": -0.29, "spin_in_other_methods": {"Hartree–Fock": 2}, "next_configuration_eV": 0.8, "starts_tried": 13}, {"distance_Å": 0.45, "screening": 0.102, "electrons": "15 σ, 12 π, 3 δ", "spin": 2, "S²": 2.0, "highest_filled_level_eV": -2.86, "dipole_D": -1.56, "spin_in_other_methods": {"LDA": 0, "ωB97M-V": 0, "MP2": 0, "CCSD(T)": 0}, "next_configuration_eV": 0.15, "starts_tried": 17}, {"distance_Å": 0.5, "screening": 0.0834, "electrons": "15 σ, 12 π, 3 δ", "spin": 2, "S²": 2.0, "highest_filled_level_eV": -2.87, "dipole_D": -2.2, "spin_in_other_methods": {"LDA": 0, "MP2": 0}, "next_configuration_eV": 0.77, "starts_tried": 18}, {"distance_Å": 0.6, "screening": 0.0538, "electrons": "15 σ, 12 π, 3 δ", "spin": 2, "S²": 2.0, "highest_filled_level_eV": -2.88, "dipole_D": -2.95, "spin_in_other_methods": {"Hartree–Fock": 4}, "next_configuration_eV": 0.31, "starts_tried": 20}, {"distance_Å": 0.7, "screening": 0.0333, "electrons": "16 σ, 12 π, 2 δ", "spin": 4, "S²": 6.0, "highest_filled_level_eV": -2.94, "dipole_D": -3.18, "next_configuration_eV": 0.79, "starts_tried": 19}, {"distance_Å": 0.8, "screening": 0.0204, "electrons": "17 σ, 12 π, 1 δ", "spin": 2, "S²": 2.0, "highest_filled_level_eV": -2.93, "dipole_D": -3.11, "next_configuration_eV": 0.02, "starts_tried": 19}, {"distance_Å": 0.9, "screening": 0.0119, "electrons": "17 σ, 12 π, 1 δ", "spin": 2, "S²": 2.0, "highest_filled_level_eV": -3.1, "dipole_D": -2.53, "next_configuration_eV": 0.46, "starts_tried": 18}, {"distance_Å": 1.0, "screening": 0.00647, "electrons": "17 σ, 12 π, 1 δ", "spin": 2, "S²": 2.0, "highest_filled_level_eV": -3.35, "dipole_D": -1.64, "next_configuration_eV": 0.85, "starts_tried": 17}, {"distance_Å": 1.1, "screening": 0.0028, "electrons": "17 σ, 12 π, 1 δ", "spin": 2, "S²": 2.0, "highest_filled_level_eV": -3.67, "dipole_D": -0.57, "starts_tried": 19}, {"distance_Å": 1.2, "screening": 0.00026, "electrons": "17 σ, 12 π, 1 δ", "spin": 2, "S²": 2.01, "highest_filled_level_eV": -3.99, "dipole_D": 0.51, "starts_tried": 33}, {"distance_Å": 1.3, "screening": -0.00146, "electrons": "17 σ, 12 π, 1 δ", "spin": 2, "S²": 2.01, "highest_filled_level_eV": -4.29, "dipole_D": 1.48, "next_configuration_eV": 0.6, "starts_tried": 30}, {"distance_Å": 1.4, "screening": -0.00254, "electrons": "17 σ, 12 π, 1 δ", "spin": 2, "S²": 2.02, "highest_filled_level_eV": -4.56, "dipole_D": 2.31, "spin_in_other_methods": {"MP2": 0}, "next_configuration_eV": 0.62, "starts_tried": 29}]}, "convergence_with_the_basis": [{"distance_Å": 0.2, "r²SCAN_eV": {"double_zeta": 3468.0, "triple_zeta": 3453.7, "quadruple_zeta": 3453.2}, "triple_over_quadruple_in_%": 0.0}, {"distance_Å": 0.5, "r²SCAN_eV": {"double_zeta": 394.6, "triple_zeta": 386.9, "quadruple_zeta": 386.5}, "triple_over_quadruple_in_%": 0.1}, {"distance_Å": 0.9, "r²SCAN_eV": {"double_zeta": 31.69, "triple_zeta": 30.72, "quadruple_zeta": 30.61}, "triple_over_quadruple_in_%": 0.4}, {"distance_Å": 1.1, "r²SCAN_eV": {"double_zeta": 6.195, "triple_zeta": 5.904, "quadruple_zeta": 5.868}, "triple_over_quadruple_in_%": 0.6}], "against_VASP": {"about": "How close VASP's PAW files can come. These are other runs than those above: r²SCAN without spin and with Fermi smearing of 0.3 eV, for the pair and its atoms, so that both codes treat spin and occupations alike. The values are free energies. VASP had its PBE-made files, a cubic box of 11 Å and the stated cutoff. Its error is against PySCF with all electrons, and includes those of its frozen cores, its overlapping spheres, its cutoff and its box, and that of PySCF's basis. The box's reached 3.5% in tests with Cs, at 3 eV. VASP's error is given as a percentage only where the all-electron repulsion is over 3 eV. A null is a run that didn't converge or finish, as VASP's may not where its spheres overlap far.", "values": [{"distance_Å": 0.6, "all_electrons_eV": 202.7, "VASP_eV": {"N and V at 400 eV": 155.3, "N and V_pv at 400 eV": 228.8, "N_h_GW and V_sv_GW at 900 eV": 220.7}, "error_in_%": {"N and V at 400 eV": -23.4, "N and V_pv at 400 eV": 12.9, "N_h_GW and V_sv_GW at 900 eV": 8.9}}, {"distance_Å": 0.7, "all_electrons_eV": 106.1, "VASP_eV": {"N and V at 400 eV": 99.15, "N and V_pv at 400 eV": 130.0, "N_h_GW and V_sv_GW at 900 eV": 113.5}, "error_in_%": {"N and V at 400 eV": -6.6, "N and V_pv at 400 eV": 22.5, "N_h_GW and V_sv_GW at 900 eV": 6.9}}, {"distance_Å": 0.8, "all_electrons_eV": 53.57, "VASP_eV": {"N and V at 400 eV": 62.08, "N and V_pv at 400 eV": 71.98, "N_h_GW and V_sv_GW at 900 eV": 56.47}, "error_in_%": {"N and V at 400 eV": 15.9, "N and V_pv at 400 eV": 34.4, "N_h_GW and V_sv_GW at 900 eV": 5.4}}, {"distance_Å": 0.9, "all_electrons_eV": 25.39, "VASP_eV": {"N and V at 400 eV": 36.66, "N and V_pv at 400 eV": 37.89, "N_h_GW and V_sv_GW at 900 eV": 26.38}, "error_in_%": {"N and V at 400 eV": 44.4, "N and V_pv at 400 eV": 49.2, "N_h_GW and V_sv_GW at 900 eV": 3.9}}, {"distance_Å": 1.0, "all_electrons_eV": 9.801, "VASP_eV": {"N and V at 400 eV": 19.09, "N and V_pv at 400 eV": 17.72, "N_h_GW and V_sv_GW at 900 eV": 10.12}, "error_in_%": {"N and V at 400 eV": 94.8, "N and V_pv at 400 eV": 80.8, "N_h_GW and V_sv_GW at 900 eV": 3.3}}, {"distance_Å": 1.1, "all_electrons_eV": 0.788, "VASP_eV": {"N and V at 400 eV": 7.055, "N and V_pv at 400 eV": 5.464, "N_h_GW and V_sv_GW at 900 eV": 0.888}}, {"distance_Å": 1.2, "all_electrons_eV": -4.543, "VASP_eV": {"N and V at 400 eV": -0.846, "N and V_pv at 400 eV": -1.995, "N_h_GW and V_sv_GW at 900 eV": -4.509}}, {"distance_Å": 1.3, "all_electrons_eV": -7.591, "VASP_eV": {"N and V at 400 eV": -5.605, "N and V_pv at 400 eV": -6.281, "N_h_GW and V_sv_GW at 900 eV": -7.574}}, {"distance_Å": 1.4, "all_electrons_eV": -9.128, "VASP_eV": {"N and V at 400 eV": -8.134, "N and V_pv at 400 eV": -8.474, "N_h_GW and V_sv_GW at 900 eV": -9.117}}, {"distance_Å": 1.5, "all_electrons_eV": -9.66, "VASP_eV": {"N and V at 400 eV": -9.196, "N and V_pv at 400 eV": -9.329, "N_h_GW and V_sv_GW at 900 eV": -9.653}}, {"distance_Å": 1.6, "all_electrons_eV": -9.548, "VASP_eV": {"N and V at 400 eV": -9.352, "N and V_pv at 400 eV": -9.376, "N_h_GW and V_sv_GW at 900 eV": -9.543}}, {"distance_Å": 1.8, "all_electrons_eV": -8.339, "VASP_eV": {"N and V at 400 eV": -8.32, "N and V_pv at 400 eV": -8.284, "N_h_GW and V_sv_GW at 900 eV": -8.335}}]}, "run_times": ["a free atom's levels in PySCF, in r²SCAN and then Hartree–Fock, to choose its frozen core, 2 runs (1 atoms): 2 to 5 s each on 16 vCPUs (AMD EPYC).", "all-electron runs of a free atom in PySCF: a search of its configurations in r²SCAN, and then LDA, PBE0, ωB97M-V, Hartree–Fock, MP2 and CCSD(T), 2 runs (1 atoms): 9 to 315 s each on 16 vCPUs (AMD EPYC).", "all-electron runs of the pair at each distance in PySCF: a search of its configurations in r²SCAN, and then LDA, PBE0, ωB97M-V, Hartree–Fock, MP2 and CCSD(T) (2 atoms): 2,777 s on 16 vCPUs (Intel Xeon).", "a search of the pair's configurations, in all-electron Hartree–Fock in PySCF (2 atoms): 293 s on 16 vCPUs (AMD EPYC).", "all-electron runs of a free atom in PySCF, from each high-spin filling of its s and d orbitals: r²SCAN, LDA, PBE0, ωB97M-V, Hartree–Fock, MP2 and CCSD(T) (1 atoms): 146 s on 16 vCPUs (AMD EPYC).", "all-electron r²SCAN single points without spin in PySCF, of the pair and its atoms (2 atoms): 101 s on 16 vCPUs (Intel Xeon)."]}